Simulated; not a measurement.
{"formula": "AgHgSbSe2", "space_group": "P2_1/m", "property": "relaxed structure and formation energy", "method": {"name": "r²SCAN+rVV10", "program": "our DFT code", "known_error": "On compounds with a large volume per atom in our tests, it missed measured formation enthalpies by 0.06 eV per atom and volumes by 1.7% on average. Its competing phases and elements may have used any of our builds. Put on one zero, their energies agreed within 0.13 meV per atom in nine of ten, but about one magnetic run in fifty ended in another state."}, "notes": ["DFT took every step of the relaxation. No distortion of lower symmetry was looked for, except any that an order of spins or orbitals brings, so the crystal may be unstable against one.", "The values with spin–orbit coupling rest on a further run, with no atom moved. All the others leave it out. In our tests on six compounds, our DFT code and VASP differed by 0.01 eV per atom on average in the coupling's effect on the formation energy.", "The hull is built from a list of measured and predicted phases of these elements, in the same method. Most of those were relaxed by a learned potential and then loosely by DFT, which in a few left the potential's cell as it was.", "In our tests the cohesive energies of 22 transition metals missed by 0.4 eV per atom on average, and a compound carries its elements' errors in proportion.", "A label such as Se1 counts that element's sites, in the structure's order.", "Our list of phases has no other structure of this formula, so none was compared.", "r²SCAN+rVV10 puts Cu's and Ag's filled d levels too high, so such a compound's gap is typically 0.6 to 1.1 eV too narrow, and can close."], "caution": "Some of these results are doubtful; see the notes after them.", "structure": {"cell": {"a": 5.651, "b": 5.695, "c": 8.904, "beta": 97.4}, "sites": [["Ag", "2e", 0.074, 0.25, 0.1286], ["Hg", "2e", 0.5443, 0.25, 0.0712], ["Sb", "2e", 0.2049, 0.25, 0.6331], ["Se", "2e", 0.8761, 0.25, 0.3958], ["Se", "2e", 0.9081, 0.25, 0.8275]], "relaxed_in": "r²SCAN+rVV10", "before_relaxation": {"source": "a calculated one from the Alexandria database", "space_group": "P2_1/m", "cell": {"a": 6.215, "b": 5.858, "c": 8.728, "beta": 94.24}, "sites": [["Ag", "2e", 0.0811, 0.25, 0.1216], ["Hg", "2e", 0.5372, 0.25, 0.0924], ["Sb", "2e", 0.1763, 0.25, 0.6283], ["Se", "2e", 0.8874, 0.25, 0.3905], ["Se", "2e", 0.9009, 0.25, 0.8338]]}}, "values": {"formation_energy_eV_per_atom": -0.07, "energy_above_hull_meV_per_atom": 128, "cohesive_energy_eV_per_atom": 2.49, "band_gap_eV": 0.28, "gap_is_direct": false, "least_direct_gap_eV": 0.45, "density_g_per_cm3": 6.87, "volume_Å3_per_atom": 28.42, "magnetic_order": "none", "formation_energy_with_spin_orbit_eV_per_atom": -0.059, "band_gap_with_spin_orbit_eV": 0.21, "least_direct_gap_with_spin_orbit_eV": 0.45, "dimensions_of_bonding": 3, "is_polar": false, "nearest_neighbours_Å": {"Sb–Se": 2.56, "Ag–Se": 2.72, "Ag–Hg": 2.77}, "neighbours": {"Ag": "4 Se (1 at 2.72, 1 at 2.76 and 2 at 2.87 Å) and 2 Hg at 2.77 and 2.97 Å [AgSe₄, with angles of 84, 98, 136 and 164°]", "Hg": "2 Ag at 2.77 and 2.97 Å, 2 Hg at 3.13 Å and 2 Se at 3.18 and 3.24 Å", "Sb": "4 Se (1 at 2.56, 1 at 2.63 and 2 at 2.89 Å) [SbSe₄, all to one side, with angles of 81, 87, 95 and 160°]", "Se1": "3 Sb (1 at 2.63 and 2 at 2.89 Å), 1 Ag at 2.76 Å and 1 Hg at 3.24 Å", "Se2": "1 Sb at 2.56 Å, 3 Ag (1 at 2.72 and 2 at 2.87 Å) and 1 Hg at 3.18 Å"}, "shortest_distances_of_other_pairs_Å": {"Ag–Ag": 3.68, "Ag–Sb": 3.99}, "lowest_mixture_of_other_formulas": [{"formula": "Sb2Se3", "space_group": "Pnma", "share_of_atoms": 0.4, "formation_energy_eV_per_atom": -0.289, "structure_is_from": "the Materials Project"}, {"formula": "HgSe", "space_group": "P3_221", "share_of_atoms": 0.32, "formation_energy_eV_per_atom": -0.254, "structure_is_from": "the Materials Project"}, {"formula": "Ag5Hg", "space_group": "Cmmm", "share_of_atoms": 0.24, "formation_energy_eV_per_atom": -0.006, "structure_is_from": "Alexandria"}, {"formula": "Sb", "share_of_atoms": 0.04}], "energy_above_that_mixture_meV_per_atom": 128, "lower_form_from_a_second_start": {"space_group": "P2_1/m", "cell": {"a": 4.009, "b": 5.675, "c": 11.006, "beta": 100.37}, "sites": [["Ag", "2e", 0.1142, 0.25, 0.2209], ["Hg", "2e", 0.5226, 0.25, 0.0333], ["Sb", "2e", 0.3067, 0.25, 0.6118], ["Se", "2e", 0.7037, 0.25, 0.4044], ["Se", "2e", 0.8935, 0.25, 0.788]]}}, "notes_on_the_results": {"notes": ["With a gap as narrow as this crystal's, r²SCAN+rVV10 can put the wrong valley lowest, as it does in Ge.", "Through its 4 Se, Ag shares edges with 2 Ag and 2 Sb, and corners with 2 Ag (Ag–Se–Ag 164°) and 2 Sb. Through its 4 Se, Sb shares edges with 2 Ag and 2 Sb, and corners with 2 Ag and 2 Sb (Sb–Se–Sb 160°). That count leaves out Hg.", "Started from a learned potential's guess instead, DFT relaxes the crystal into another form, with space group P2_1/m and 24.63 Å³ per atom, which is 86 meV per atom lower, and which the energy above the hull doesn't count.", "Neighbours in that form: Ag has 4 Se (1 at 2.82, 1 at 2.83 and 2 at 2.84 Å) and 2 Hg at 2.85 and 2.86 Å [AgSe₄, with angles of 90, 91, 92 and 176°]. Hg has 2 Ag at 2.85 and 2.86 Å, 2 Hg at 2.93 Å and 2 Se at 3.31 and 3.35 Å [5 more Se at 3.97 to 4.02 Å]. Sb has 6 Se (2 at 2.77, 2 at 2.84 and 2 at 3.01 Å) [SbSe₆ octahedron, angles 84 to 93°]. Se1 has 2 Ag at 2.82 and 2.83 Å and 4 Sb (2 at 2.84 and 2 at 3.01 Å). Se2 has 2 Sb at 2.77 Å, 2 Ag at 2.84 Å and 2 Hg at 3.31 and 3.35 Å. The shortest Ag–Sb distance is 3.91 Å.", "The other values and the later notes are of the crystal, and not of that form.", "The formation energy is relative to fcc Ag, solid Hg, rhombohedral Sb and trigonal Se.", "The HgSe in the mixture lies 24 meV per atom below its usual form, which is in space group F-43m (COD 9000047).", "No moments survive from a start with parallel spins.", "The band gap is indirect, from the zone-boundary point k = (0, 0, 0.5) to a point near k = (0.5, 0.46, 0). The least direct gap lies at a point near k = (0.5, 0.39, −0.49). Here k is in the reciprocal axes of the conventional cell.", "Spin–orbit coupling changes the gap by at most a third, and on average narrows the direct gaps by under a third of the least one, so the bands are taken not to be inverted by it."]}, "run_times": {"relaxation_and_ground_state": ["The learned potential PET-MAD, first guess at the structure, which DFT may not use (10 atoms): 15 s on 4 vCPUs (AMD EPYC).", "Our DFT code, r²SCAN+rVV10 single point, 8 runs (10 atoms): from 6 s (48 k-points, light settings) to 53 s (140 k-points, spin-polarised, light settings) on 4 vCPUs, summing to 2.7 min.", "Our DFT code, r²SCAN+rVV10 single point, 3 runs (10 atoms): from 8 s to 10 s (both of those: 192 k-points) on 16 vCPUs, summing to 27 s.", "Our DFT code, r²SCAN+rVV10 relaxation, 4 runs (10 atoms): from 8 s (36 k-points, 2 steps) to 27 s (60 k-points, 23 steps) on 16 vCPUs (AMD EPYC), summing to 60 s.", "Our DFT code, r²SCAN+rVV10 relaxation (10 atoms, 168 k-points, 9 steps): 5 s on one H100 GPU.", "Our DFT code, r²SCAN+rVV10 relaxation (10 atoms, 384 k-points, 3 steps): 38 s on 4 vCPUs (AMD EPYC 9R45).", "Our DFT code, r²SCAN+rVV10 single point with band energies (10 atoms, 90 k-points, bands at 160 k-points): 15 s on 16 vCPUs (AMD EPYC).", "Our DFT code, r²SCAN+rVV10 single point with band energies, 2 runs (10 atoms, 90 k-points): 28 s (bands at 68 k-points) and 33 s (bands at 83 k-points) on 4 vCPUs (Intel Xeon 6975P-C).", "Our DFT code, r²SCAN+rVV10+SOC single point with band energies, 2 runs (10 atoms, 48 k-points): 16 s (bands at 15 k-points) and 22 s (with a search for the band edges over many further k-points) on 16 vCPUs (AMD EPYC).", "Together these used 56 vCPU-minutes and 5 s of an H100."]}}